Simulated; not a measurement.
{"formula": "Cu2ScCrO4", "space_group": "P-3m1", "property": "refractive index and optical absorption", "method": {"name": "r²SCAN+U by independent particles, moved to HSE06's gap, without excitons, local fields, phonons or spin–orbit coupling", "program": "dft", "known_error": "We have no test on magnets, and in our tests on 54 other crystals with direct gaps over 1.2 eV, it missed the refractive index measured below the gap by 3% on average."}, "notes": ["In a magnet one shift for all transitions is crude, and those within an ion's own shell, which colour many such crystals, are missing.", "The onsets share the error of HSE06's gap. In our tests on 44 magnetic insulators of 3d metals, HSE06 missed the measured gap, mostly an edge of absorption, by 0.7 eV on average, and was usually too wide.", "Coordinates of k are in the reciprocal axes of the conventional cell.", "The remaining notes are on the crystal's structure and ground state.", "r²SCAN binds monovalent Cu in oxides too weakly against divalent Cu and the metal, by about 0.1 eV for each Cu atom in our test against measurement. So it makes Cu₂O unstable against CuO and Cu, though the real one is stable.", "In our tests on oxides, the gap in r²SCAN with a U missed measured ones by 0.5 eV on average, and was about as often too wide as too narrow.", "r²SCAN+U can choose the wrong magnetic order, or give one to a crystal that really has none."], "caution": "The crystal's structure or ground state is in some doubt; see the notes after the results.", "values": {"refractive_index_at_long_wavelengths": 2.29, "electronic_permittivity": 5.23, "refractive_index_at_589_nm": 2.41, "refractive_index_at_589_nm_by_polarisation": {"across c": 2.48, "along c": 2.25}, "birefringence_at_long_wavelengths": 0.179, "birefringence_at_589_nm": 0.227, "abbe_number": 14, "onset_of_direct_absorption_at_1_per_μm_eV": 3.6, "onset_above_band_gap_eV": 0.5, "onset_of_direct_absorption_at_10_per_μm_eV": 3.67, "direct_absorption_at_589_nm_per_μm": 0, "efficiency_of_an_ideal_solar_cell_0.5_μm_thick_by_direct_absorption_percent": 0.7}, "structure": {"cell": {"a": 3.106, "c": 11.336}, "sites": [["Cu", "2d", "1/3", "2/3", 0.255], ["Sc", "1a", 0, 0, 0], ["Cr", "1b", 0, 0, 0.5], ["O", "2d", "1/3", "2/3", 0.0938], ["O", "2d", "1/3", "2/3", 0.4162]], "relaxed_in": "r²SCAN+U (U = 1 eV on Cr)", "starting_structure": "a calculated one from the Open Quantum Materials Database"}, "ground_state": {"method": "r²SCAN+U", "program": "dft", "energy_above_hull_meV_per_atom": 32, "magnetic_order": "ferromagnetic", "kind_of_order_is_decided_in_this_method": false}, "notes_on_the_results": {"notes": ["Every transition is moved up by 1.29 eV, which makes the least direct gap 3.60 eV, as in HSE06. The band gap in HSE06 is 3.11 eV, and without phonons nothing is absorbed between the two.", "The transition across r²SCAN+U's least direct gap, at a point near k = (0, 0.42, 0.33), is weak: its Kane energy 2|p|²/m is 0.81 eV, as a mean over polarisations (1.2 across c and 0.03 along c). The first transition at that point whose mean Kane energy is 1 eV or more lies 0.56 eV higher. But absorption is strong just above that gap, so the transition across the least direct gap doesn't describe the edge.", "Some polarisation reaches 1 per μm at 3.60 eV, and at 3.72 eV all of them do, a spread of 0.12 eV. By axis, it is first reached at 3.60 eV across c and 3.72 eV along c.", "Up to 11 eV, the mean ε₂, smoothed, has peaks of 7.9 at 5.2 eV and 4.6 at 9.0 eV.", "Sunlight (AM1.5G) offers 1.3 mA/cm² above the band gap of 3.11 eV, of which a film 500 nm thick on a mirror, with no reflection at its front, absorbs 0.3 by direct transitions. With only the radiative loss of a perfect absorber with that gap, a film's efficiency would be 0.7%. With so indirect a gap a real film also absorbs with a phonon's help, as silicon does, and could be far more efficient.", "The remaining notes are on the crystal's structure and ground state.", "The magnetic order is undecided, since the lowest states are too close to rank with confidence.", "The gap depends on the order: in r²SCAN+U and on the same k-points, another state, with opposed spins and no net moment, has a gap that is 0.06 eV wider."]}, "run_times": {"this_property": ["HSE06 single point with band energies (8 atoms, 98 k-points, bands at 7 k-points, spin-polarised): 19 s on 16 vCPUs (AMD EPYC).", "r²SCAN+U single point with independent-particle optics, 2 runs (8 atoms, 576 k-points, spin-polarised): 41 s (1 k-point for the optics, 22 empty bands) and 8.2 min (33 empty bands) on 4 vCPUs (AMD EPYC).", "Together these used 41 vCPU-minutes."]}}